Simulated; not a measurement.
{"formula": "VFeAu", "space_group": "I4mm", "property": "Bader charges", "method": {"name": "r²SCAN, with Bader's analysis of the density", "program": "our DFT code", "known_error": "In our tests on over 100 crystals, our DFT code's and VASP's mean charges of an element differed by 0.01 e in the median, and by about 0.3 e at most, in perchlorates, where our DFT code's match a calculation with all the electrons."}, "notes": ["A Bader charge is not an oxidation state: in a salt it's usually smaller, and in an alloy it also counts how the atoms share the space.", "Our own script averages the atoms' charges, and gives any maximum of the density on a bond between two like atoms of a non-metal or metalloid to those atoms.", "Electrons between the atoms, as in an electride, count as an atom's unless the density has a maximum there.", "The values leave out spin–orbit coupling.", "The remaining notes are on the crystal's structure and ground state.", "r²SCAN puts the magnetic metals Cr, Fe and Co too low in energy beside many of their compounds, so one that has been made can seem unstable, most of all where that element is among its competing phases.", "r²SCAN can give a metal moments that are too large, or that the real one lacks, and can choose the wrong order.", "r²SCAN's large moments on V made several metals' volumes over 5% too large in our tests."], "values": {"mean_charges_e": {"V": 1.03, "Fe": 0.06, "Au": -1.09}, "mean_basin_volumes_Å3": {"V": 10.5, "Fe": 12.8, "Au": 20.5}}, "structure": {"cell": {"a": 3.165, "c": 8.741}, "sites": [["V", "2a", 0, 0, 0], ["Fe", "2a", 0, 0, 0.3633], ["Au", "2a", 0, 0, 0.6836]], "relaxed_in": "r²SCAN", "starting_structure": "a calculated one from the Alexandria database"}, "ground_state": {"method": "r²SCAN", "program": "our DFT code", "energy_above_hull_meV_per_atom": 88, "magnetic_order": "ferrimagnetic"}, "run_times": {"this_property": ["Our DFT code, r²SCAN single point with Bader charges (3 atoms, 5,400 k-points, spin-polarised): 92 s on 4 vCPUs (Intel Xeon)."]}}